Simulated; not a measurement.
{"formula": "Ba2Au6SnSb", "space_group": "C2/m", "property": "Mössbauer parameters", "of": {"nucleus": "197Au"}, "method": {"name": "r²SCAN", "program": "dft", "known_error": "Those of linear gold(I) were 11 to 38% too small, and those of square-planar gold(III) up to 1.9 mm/s off, most of all where the measured one is near zero."}, "notes": ["Spin–orbit coupling is left out, which can move the gradients at and beside Au, Sn and Sb. In our tests it moved some heavy elements' by next to nothing, and Bi's in Bi₂Se₃ by over half.", "The line was fitted to shifts from −1.47 to +2.45 mm/s, so one outside that range may be further off."], "structure": {"cell": {"a": 13.634, "b": 5.712, "c": 9.476, "beta": 133.52}, "sites": [["Ba", "4i", 0.2449, 0, 0.708], ["Au", "4i", 0.2495, 0, 0.0963], ["Au", "8j", 0.0047, 0.2521, 0.7604], ["Sn", "2a", 0, 0, 0], ["Sb", "2d", 0, 0.5, 0.5]], "relaxed_in": "r²SCAN", "starting_structure": "a calculated one from the Alexandria database"}, "values": {"sites": {"Au1": {"isomer_shift_mm_per_s": null, "quadrupole_splitting_mm_per_s": -2.11, "Vzz_1e21_V_per_m2": -19.6, "asymmetry": 0.33, "Vzz_axis": "at 32° to its shortest bond (to Sn)"}, "Au2": {"isomer_shift_mm_per_s": null, "quadrupole_splitting_mm_per_s": -1.47, "Vzz_1e21_V_per_m2": -13.7, "asymmetry": 0.22, "Vzz_axis": "at 31° to its shortest bond (to Sn)"}}}, "ground_state": {"method": "r²SCAN", "program": "dft", "energy_above_hull_meV_per_atom": 115, "magnetic_order": "none"}, "notes_on_the_results": {"notes": ["The parameters are for atoms at rest. Velocities are for the γ ray of 77.3 keV. The splitting has the sign of eQVzz, for the ground level's tabulated quadrupole moment Q of +547 mb (Stone, IAEA, INDC(NDS)-0833, 2021). A site's number counts its element's sites in the structure's order.", "At Au1 the isomer shift comes out as +3.28 mm/s.", "At Au2 the isomer shift comes out as +2.99 mm/s.", "By Löwdin's projections in the DFT code, Au1's d orbitals hold 9.74 electrons, and dxy + dx²−y² − (dxz + dyz)/2 − dz² is +0.04, with z along the axis of Vzz; Au2's d orbitals hold 9.71 electrons, and dxy + dx²−y² − (dxz + dyz)/2 − dz² is +0.06, with z along the axis of Vzz. These counts move charge from anions to cations, so they compare only between sites with like neighbours, and to about 0.03 electron. A positive imbalance makes Vzz more positive, but uneven p orbitals, which aren't counted, often outweigh it.", "The isomer shift is against a source in Pt, from the density at the nucleus by a straight line that is fitted to the measured shifts of 12 sites. It misses those by nearly a fifth of their range, so the shift isn't given as a value."]}, "run_times": {"this_property": ["r²SCAN single point with electric field gradients (10 atoms, 1,440 k-points): 2.1 min on 16 vCPUs (Intel Xeon).", "r²SCAN single point with electric field gradients on a coarser k-mesh as a check (10 atoms, 768 k-points): 51 s on 16 vCPUs (Intel Xeon).", "r²SCAN single point (10 atoms, 360 k-points): 27 s on 16 vCPUs (Intel Xeon).", "Together these used 54 vCPU-minutes."]}}